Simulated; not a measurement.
{"material": "amorphous Al₆₂La₂₉Si₉ oxide", "nominal_atomic_percent": {"Al": 24.36, "La": 11.39, "O": 60.71, "Si": 3.54}, "how_its_cells_were_made": "The learned potential PET-MAD-S 1.6 cooled 6 melts of about 100 atoms (starting temperature 3300 to 4100 K) at 72 to 91 K/ps, with its pressure corrected to DFT's, to 45% of their starting temperature, and then to 300 K in a few ps. VASP, in r²SCAN+rVV10 without spin, then relaxed each glass's atoms and volume at 0 K. Springs kept the hot anions from pairing. So fast a quench leaves more disorder than a real glass has, and the composition may really crystallise or unmix.", "cell": "Number 6 of 6. One cell's values scatter about the glass's.", "atoms_in_the_cell": {"Al": 24, "La": 12, "O": 60, "Si": 3}, "structure": {"method": "A learned potential's quench, last relaxed in r²SCAN+rVV10 by our DFT code.", "cubic_cell_side_angstrom": 10.836, "positions_angstrom": {"Al": [[7.47, 3.56, 5.14], [4.28, 2.18, 4.94], [7.41, 2.67, 2.13], [2.65, 6.36, 1.62], [1.54, 8.05, 3.93], [5.29, 4.63, 1.68], [7.65, 5.57, 2.52], [3.52, 1.29, 7.97], [6.56, 4.68, 7.78], [2.32, 3.61, 6.33], [6.67, 1.5, 6.8], [6.21, 9.22, 6.47], [3.08, 9.51, 6.27], [7.72, 6.44, 6.03], [7.83, 10.64, 2.84], [1.34, 2.39, 9.57], [1.09, 10.42, 0.64], [6.16, 10.57, 8.88], [1.14, 10.18, 8.59], [1.88, 0.24, 3.85], [9.07, 8.07, 4.31], [6.38, 9.73, 0.98], [4.92, 5.07, 4.76], [10.3, 1.56, 2.71]], "La": [[10.06, 3.78, 7.39], [6.18, 2.71, 9.85], [2.87, 5.14, 9.34], [9.47, 0.24, 5.89], [9.34, 0.6, 10.15], [9.4, 4.54, 10.63], [10.65, 5.15, 4.0], [6.17, 6.97, 9.86], [9.54, 7.97, 1.25], [3.93, 0.86, 1.5], [9.88, 7.62, 8.36], [5.29, 8.1, 3.58]], "O": [[3.77, 7.41, 9.57], [7.91, 7.14, 3.32], [6.06, 10.47, 2.6], [5.63, 5.51, 3.19], [10.68, 7.86, 3.47], [4.16, 6.58, 5.13], [1.15, 0.6, 9.86], [5.13, 0.62, 7.8], [6.71, 7.84, 5.5], [8.35, 2.31, 6.15], [1.6, 5.11, 2.28], [8.63, 7.1, 10.23], [2.67, 9.59, 0.01], [5.24, 4.96, 9.02], [0.0, 3.2, 2.36], [10.34, 2.53, 9.38], [10.37, 10.24, 7.86], [2.61, 2.59, 1.88], [0.76, 3.75, 5.52], [8.74, 4.93, 5.55], [7.38, 6.3, 7.73], [1.93, 9.56, 4.84], [1.53, 6.65, 5.04], [0.27, 0.93, 4.14], [6.35, 8.97, 8.25], [2.82, 5.25, 6.92], [8.11, 10.0, 1.18], [1.27, 3.74, 10.83], [5.63, 2.85, 1.75], [6.34, 4.92, 5.82], [3.47, 0.98, 3.96], [3.32, 2.1, 9.56], [3.7, 3.85, 4.73], [1.37, 8.45, 8.91], [7.89, 4.09, 8.94], [6.83, 5.15, 0.95], [10.64, 0.71, 1.28], [1.76, 7.0, 0.23], [4.68, 9.52, 5.63], [3.92, 5.36, 0.91], [10.67, 9.35, 10.76], [6.05, 2.23, 5.06], [7.74, 3.92, 3.35], [8.73, 9.74, 3.99], [1.97, 10.51, 2.21], [7.2, 10.68, 6.21], [8.47, 1.43, 2.99], [2.5, 10.66, 7.53], [8.1, 2.49, 0.54], [10.67, 5.58, 8.72], [2.82, 7.93, 6.9], [3.35, 2.15, 6.46], [5.72, 10.77, 10.59], [1.61, 3.25, 8.01], [9.26, 7.51, 5.94], [5.9, 8.1, 1.14], [2.85, 7.63, 2.81], [6.07, 2.99, 7.55], [7.47, 0.91, 8.68], [9.36, 5.6, 1.9]], "Si": [[2.82, 6.6, 6.04], [1.44, 3.61, 1.63], [2.45, 8.17, 10.11]]}}, "density": {"method": "The volume that VASP's r²SCAN+rVV10 gave after the learned potential's quench.", "known_error": "It was 4% from the measured density (root mean square) in 45 oxide glasses and dense films.", "g_per_cm3": 4.38}, "thermal_conductivity": {"method": "Calculated by the harmonic theory of Allen and Feldman, in r²SCAN+rVV10 without spin, by our plane-wave PAW DFT code. That relaxed the cell's atoms again at its volume, to 0.003 eV/Å, and found its force constants by perturbation theory, at 500 eV and Γ. They were interpolated to 4×4×4 wavevectors, with the long-ranged forces of the Born charges. A mode's diffusivity sums its couplings to the others by the heat flux, and we gave that sum's delta function a Gaussian's standard deviation of 1.3 meV, which is four spacings of the lower half of the modes. The modes have Bose–Einstein statistics, and the structure is frozen at every temperature. Anharmonicity, the long free paths of sound waves, any electrons' heat and a film's interfaces are left out.", "known_error": "It usually reads low, and it failed its check on films. For about 55 bulk oxide glasses at room temperature, it gave a median 0.8 of the measured value, and 0.65 to 1.1 for eight in ten. About a quarter of those were measured as diffusivities, which we multiplied by our own heat capacities. For 19 oxide and nitride films the median was 0.8 too, but that range was 0.5 to 1.6, and it predicted the changes between one laboratory's films no better than assuming none. In–Zn and In–Ga–Zn oxides read 0.45 to 0.75, and no oxide of Hf or Zr could be checked. Other temperatures are nearly unchecked, and the cold values can be much lower still, as Si₃N₄'s was at 100 K.", "at_300_k_w_per_m_k": 0.884, "along_x_y_and_z_at_300_k_w_per_m_k": [0.777, 0.98, 0.894], "by_temperature_w_per_m_k": {"100 K": 0.391, "150 K": 0.575, "200 K": 0.712, "250 K": 0.812, "300 K": 0.884, "400 K": 0.975, "500 K": 1.03, "600 K": 1.06}}, "dielectric_response": {"method": "Perturbation theory in r²SCAN+rVV10 by our DFT code, on a shifted 2×2×2 mesh, with the ions' part from the harmonic modes at Γ. One soft mode can dominate that part in a cell.", "known_error": "These weren't themselves checked against measurements. In 356 oxide cells both constants were a median 2% above those of a method in VASP, whose static constant erred by about 25% against measured oxides. That one was 1.6 to 1.8 times too high for five of nine films with much La or Zr, and only 0.4 to 0.6 of the four highest measured constants, those of Nb₂O₅, SrTa₂O₆, LaLuO₃ and a bismuth borate.", "electronic_dielectric_constant": 3.28, "static_dielectric_constant": 12.3, "mean_born_charges_e": {"Al": 2.73, "La": 3.95, "O": -2.04, "Si": 3.21}}, "run_times": ["r²SCAN+rVV10 relaxation, perturbation theory with a field and Allen–Feldman sums in our DFT code (99 atoms): 480 s on 16 vCPUs (AMD EPYC)."]}